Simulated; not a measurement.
{"formula": "Rb2PaBr4Cl2", "space_group": "C2/m", "property": "band gap", "method": {"name": "HSE06, without phonons or spin–orbit coupling", "program": "dft", "known_error": "We have no test on such magnets, and in our tests on four magnetic dioxides of actinides HSE06 missed the measured gap by 0.3 eV on average."}, "notes": ["Spin–orbit coupling, which is left out, splits a partly filled f shell, and may change this gap markedly.", "Coordinates of k are in the reciprocal axes of the conventional cell.", "The remaining notes are on the crystal's structure and ground state.", "Few compounds of Pa have been made, so a missing competing phase is likelier than usual.", "A partly filled 5f shell has several states in r²SCAN, and a calculation can end in one that is up to 0.1 eV per atom above the lowest, with another gap and another ranking of the magnetic orders.", "r²SCAN puts the filled 5f levels of protactinium too high and the empty ones too low, so the real gap may be much wider than r²SCAN's, as it was by 1.5 to 2 eV in our tests of three dioxides.", "r²SCAN+rVV10 can choose the wrong magnetic order, or give one to a crystal that really has none."], "caution": "The crystal's structure or ground state is in some doubt; see the notes after the results.", "values": {"band_gap_eV": 3.32, "gap_type": "direct", "valence_top_at": "zone-boundary point k = (0.5, 0.5, 0)", "conduction_bottom_at": "zone-boundary point k = (0.5, 0.5, 0)", "least_direct_gap_eV": 3.32, "band_gap_with_spin_orbit_eV": null}, "structure": {"cell": {"a": 12.766, "b": 7.732, "c": 6.19, "beta": 95.55}, "sites": [["Rb", "4i", 0.3401, 0, 0.7221], ["Pa", "2a", 0, 0, 0], ["Br", "8j", 0.0999, 0.261, 0.7802], ["Cl", "4i", 0.1596, 0, 0.2971]], "relaxed_in": "r²SCAN+rVV10", "starting_structure": "a calculated one from the Alexandria database"}, "ground_state": {"method": "r²SCAN+rVV10", "program": "dft", "energy_above_hull_meV_per_atom": 0, "band_gap_eV": 1.22, "band_gap_with_spin_orbit_eV": 1.01, "magnetic_order": "ferromagnetic", "kind_of_order_is_decided_in_this_method": false}, "notes_on_the_results": {"notes": ["Both edges belong to the majority spin.", "The conduction bands are as low at the zone-boundary point k = (0.5, 0.5, −0.5), to within 0.01 eV.", "HSE06 with spin–orbit coupling isn't set up here for magnets. The change that the coupling makes in r²SCAN+rVV10 would leave a gap of 3.11 eV, but what it does to this partly filled shell there needn't hold in HSE06.", "The remaining notes are on the crystal's structure and ground state.", "The ground state's moments on protactinium are the spins alone, without the orbital moments that spin–orbit coupling brings. The real moments on protactinium, and their order, may be quite different, or they may vanish.", "The magnetic order is undecided, since the lowest states are too close to rank with confidence.", "The gap depends on the order: in r²SCAN+rVV10 and on the same k-points, another state, with opposed spins and no net moment, has a gap that is 0.06 eV wider."]}, "run_times": {"this_property": ["HSE06 single point with band energies, 2 runs (9 atoms, 36 k-points, bands at 4 k-points, spin-polarised): 2.0 to 3.2 min each on 16 vCPUs.", "PBEsol+U single point, 2 runs (9 atoms, 9 k-points, spin-polarised): 12 to 15 s each on 4 vCPUs (Intel Xeon).", "PBEsol+U search for the lowest filling of the orbitals (9 atoms, 9 k-points, spin-polarised, light settings): 18 s on 4 vCPUs (Intel Xeon).", "Together these used 86 vCPU-minutes."]}}